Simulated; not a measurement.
{"subject": "Diffusion of one Cu adatom on Ru(0001) with Ge in a quarter of its top layer", "series": ["Adatoms on Ru(0001) with Ge in a quarter of its top layer, in which the adatom changes", "Cu adatoms on Ru(0001), with a solute in a quarter of its top layer, in which the solute changes"], "substrate": "The cell has Ru₆₀Ge₄ and one adatom, in 10.76 × 10.76 Å at 60°, and is 21.9 Å high. It was cut from the hcp crystal (a = 2.691 Å in PBEsol, and r²SCAN+rVV10's c/a of 1.577), with close-packed rows along x, and its lowest 32 atoms are held. The added element's arrangement is a chosen model, p(2×2), and wasn't compared with others, such as mixed, clustered or misfitted ones. The clean slab was relaxed in each semilocal method, also from one random shake, which found nothing lower by over 0.02 eV. No other reconstruction was tried, whatever the real face does.", "method": {"PBEsol": "Plane-wave PAW in the DFT code, with a cutoff of 420 eV (the middle of a smooth one), 3 × 3 k-points centred on Γ, Gaussian smearing of 0.15 eV extrapolated to zero, and a dipole correction. Sites and saddles were run without spin, unless a test of each found a lower magnetic state. Each site and saddle is converged to 0.03 eV/Å on DFT's own forces, and each saddle's DFT curvature along its path is negative or nearly zero, unless a doubt says otherwise. Forces had an SCF tolerance of 1e-6 eV an atom, which is looser than the default. Each energy had the default, and the program's search for lower electronic states. In a magnetic slab that search keeps the order of the slab's moments.", "r²SCAN+rVV10": "Converged in the same way at its own lattice constant (+0.2%), with a cutoff of 450 eV. Its points began at PBEsol's, and it had no search of its own for other sites or paths.", "RPBE": "Converged in the same way at its own lattice constant (+1.6%), with a cutoff of 420 eV. Its points began at PBEsol's, and it had no search of its own for other sites or paths.", "search": "The learned potential PET-MAD-S v1.6.0 and then PET-OMAD-S v1.0.0, corrected to this case's 17 PBEsol points, proposed the structures. From 9 unlike places it found 2 sites and traced 1 path between sites, and 5 exchanges with one surface atom, of which DFT followed the lowest if it came within about 0.6 eV of the hops. Every energy here is DFT's, but which sites a saddle joins, and the stability of each point in other directions, rest on that corrected potential. An exchange that DFT didn't follow can still end far below the adatom's lowest site.", "left_out": "The energies have no zero-point or thermal part, and no spin–orbit coupling. The cell is neutral, and the surface has no defects but those named."}, "known_errors": ["No measurement on a strained, capped, alloyed or partly covered metal was compared. Against 87 measured barriers on flat faces, mostly of metals, r²SCAN+rVV10's median error is 26% (0.08 eV), more often too high than too low, which misses our mark of 20%. Between cases that share an adatom or a substrate and differ by over 0.1 eV, it has the right order in 169 of 186 pairs, with a mean error of 47% of the mean difference. The measurements have errors too, and those of different laboratories sometimes differ severalfold. On the 67 that all three have, the median errors are 25% in r²SCAN+rVV10, 26% in PBEsol and 19% in RPBE.", "Against 26 measured adsorption energies of metal atoms, nearly all on metals, r²SCAN+rVV10's median error is 26% (0.53 eV; always guessing the measured median gives 15%), and it binds too strongly in 21. That misses our mark of 10%.", "A harder search from other starts, begun on another potential, was made for 24 random cases of this sort. It changed none of 31 barriers by over 0.03 eV, and 2 more had a value in only one of the searches. Rearranged structures are only met by chance, and it met one over 0.1 eV below the usual search's lowest in 1 of those cases. In one its lowest site was 1.6 eV (20%) higher.", "In 15 random cases on flat metals, two more layers with a finer k-mesh and more vacuum changed barriers by a mean of 0.01 eV (2% of their mean size) and at most 0.03 eV, and adsorption energies by a mean of 0.04 eV (1% or less of their mean size) and at most 0.14 eV. In 1 case the larger cell gave no barrier. In one more the two cells' lowest sites were unlike structures, 2.8 eV apart.", "In 11 random cases on flat metals, a wider cell changed barriers by a mean of 0.01 eV (3% of their mean size) and at most 0.07 eV, and adsorption energies by a mean of 0.04 eV (1% of their mean size) and at most 0.11 eV. In one more the two cells' lowest sites were unlike structures, 1.1 eV apart."], "meanings": "An adsorption energy is from the clean slab and the free atom, and is negative where the atom binds. A barrier for hopping is the highest saddle on the lowest route that was found from the adatom's lowest site to a copy of it, less that site's energy. A structure counts as rearranged, and not as a site, if an atom of the slab has left its place, or if the adatom lies over 2 Å below where it would touch the slab from above (by covalent radii).", "doubts": ["Some of these results are doubtful; see the notes after them."], "energies_eV": {"barrier for hopping, in the easiest direction": {"PBEsol": 0.249, "r²SCAN+rVV10": 0.317, "RPBE": 0.258}, "adsorption energy": {"PBEsol": -3.322, "r²SCAN+rVV10": -3.3, "RPBE": -2.529}}, "agreement_between_methods": ["The barrier for hopping spans 0.068 eV among these 3 methods, or 25% of their mean size.", "The adsorption energy spans 0.793 eV among these 3 methods, or 26% of their mean size.", "They agree on the sign of each energy that more than one of them gives."], "rates_per_second": {"about": "At 25, 100, 250 and 400 °C, for crossing one copy of that saddle from the site that its barrier counts from, by transition-state theory with no tunnelling or recrossing. Every method takes PBEsol's prefactors, which treat the adatom alone, on a held slab, as a quantum harmonic oscillator. The prefactors haven't been checked against measurements, and an error of 0.1 eV in a barrier changes a rate 49-fold at 25 °C and 5.6-fold at 400 °C.", "hopping, in the easiest direction": {"prefactor": "1.7e12, 1.7e12, 1.7e12, 1.7e12 (from vibrations of 2.4, 2.5 and 5.7 THz at the site, and 3.7 and 5.7 THz across the saddle)", "PBEsol": "1.0e8, 7.2e8, 6.7e9, 2.3e10", "r²SCAN+rVV10": "7.3e6, 8.7e7, 1.5e9, 7.1e9", "RPBE": "7.3e7, 5.5e8, 5.5e9, 2.0e10", "fastest_over_slowest": "14, 8.3, 4.5, 3.2"}}, "routes_in_PBEsol": {"barrier for hopping, in the easiest direction": "Routes of this height span the whole plane. On the corrected potential one of them has 2 moves, of 3.1 and 3.1 Å, and advances by (-2.7, 4.7) Å."}, "sites_and_saddles_in_PBEsol": {"lowest site": {"place": "an fcc hollow (above no atom of the second layer)", "nearest_neighbours_A": "2 Ru at 2.52, 1 Ru at 2.53", "height_over_the_clean_slab's_outermost_atom_A": 1.81, "most_displaced_atom_of_the_slab": "Ru, by 0.05 Å", "adatom's_Bader_charge_e": 0.04, "adatom's_Hirshfeld_moment_muB": 0.0, "change_in_the_work_function_eV": -0.31, "atoms_around_the_adatom_A": "Cu 0.00 0.00 0.00; Ru 0.04 -1.58 -1.96; Ru -1.35 0.82 -1.96; Ru 1.36 0.79 -1.98; Ge -2.65 -1.53 -1.81; Ge 2.74 -1.52 -1.82; Ge 0.05 3.14 -1.82"}, "saddle of the hop": {"energy_over_the_lowest_site_eV": 0.249, "place": "0.2 Å from a bridge", "nearest_neighbours_A": "1 Ge at 2.36, 1 Ru at 2.41, 1 Ru at 2.66", "height_over_the_clean_slab's_outermost_atom_A": 1.68, "most_displaced_atom_of_the_slab": "Ge, by 0.25 Å", "adatom's_Bader_charge_e": 0.04, "adatom's_Hirshfeld_moment_muB": 0.0, "change_in_the_work_function_eV": -0.23, "adatom's_rough_share_of_the_motion_along_the_path": 0.9, "atoms_around_the_adatom_A": "Cu 0.00 0.00 0.00; Ge 1.57 0.24 -1.74; Ru -1.49 0.22 -1.88; Ru 0.02 -1.95 -1.81; Ru 0.02 2.40 -1.84; Ru -2.70 -2.19 -1.87; Ru 2.71 -2.22 -1.86; Ru -0.01 0.98 -3.94"}, "other site 1": {"energy_over_the_lowest_site_eV": 0.022, "place": "an hcp hollow (above an atom of the second layer)", "nearest_neighbours_A": "2 Ru at 2.50, 1 Ru at 2.51", "height_over_the_clean_slab's_outermost_atom_A": 1.78, "most_displaced_atom_of_the_slab": "Ge, by 0.05 Å", "adatom's_Bader_charge_e": 0.05, "adatom's_Hirshfeld_moment_muB": 0.0, "change_in_the_work_function_eV": -0.3, "atoms_around_the_adatom_A": "Cu 0.00 0.00 0.00; Ru -0.03 1.57 -1.95; Ru 1.34 -0.84 -1.94; Ru -1.35 -0.83 -1.94; Ge 2.65 1.48 -1.79; Ge -2.72 1.48 -1.79; Ge -0.03 -3.17 -1.80; Ru -0.01 -0.02 -4.02"}}, "clean_surface": {"work_function_eV": {"PBEsol": 4.81, "r²SCAN+rVV10": 4.82, "RPBE": 4.52}, "top_layer's_d_band_centre_from_the_Fermi_level_eV": {"PBEsol": {"Ru": -1.43}}, "largest_Hirshfeld_moment_of_an_atom_muB": {"PBEsol": 0.0, "r²SCAN+rVV10": 0.67, "RPBE": 0.0}}, "free_atom": {"moment_muB": {"PBEsol": 1.0, "r²SCAN+rVV10": 1.0, "RPBE": 1.0}}, "notes_on_the_results": {"doubts": ["The clean slab is magnetic in r²SCAN+rVV10 (up to 0.67 μB on an atom), but not in PBEsol and RPBE. That magnetism may be an error of the functional, which its values then carry."]}, "run_times": ["r²SCAN+rVV10 relaxation of a bulk metal in the DFT code (2 atoms): 12 s on 8 vCPUs (AMD EPYC).", "r²SCAN+rVV10 relaxation of a clean slab (64 atoms): 865 s on 16 vCPUs (AMD EPYC).", "PBEsol relaxation of a bulk metal in the DFT code (2 atoms): 8 s on 8 vCPUs (AMD EPYC).", "PBEsol relaxation of a clean slab, 2 runs (64 atoms): 64 to 303 s each on 16 vCPUs (AMD EPYC).", "search for sites and paths on the learned potential PET-MAD-S v1.6.0 (65 atoms): 310 s on 8 vCPUs (AMD EPYC).", "PBEsol single points that steer the search in the DFT code, 2 runs (65 atoms): 78 to 88 s each on 16 vCPUs (AMD EPYC, AMD EPYC 9R45).", "search for sites and paths on the learned potential PET-OMAD-S v1.0.0, corrected to the DFT points so far, 3 runs (65 atoms): 84 to 392 s each on 8 vCPUs (AMD EPYC).", "PBEsol points that settle a minimum, and its search for lower states, in the DFT code, 2 runs (65 atoms): 422 to 468 s each on 16 vCPUs (AMD EPYC 9755, Intel Xeon 6975P-C).", "PBEsol points that settle a saddle, and its search for lower states, in the DFT code, 2 runs (65 atoms): 274 to 322 s each on 16 vCPUs (AMD EPYC, Intel Xeon).", "PBEsol single point of a clean slab, with the search for lower states, in the DFT code (64 atoms): 290 s on 16 vCPUs (AMD EPYC).", "PBEsol states of a free atom in the DFT code (1 atoms): 11 s on 8 vCPUs (AMD EPYC).", "PBEsol single points for the adatom's vibrations in the DFT code, 2 runs (65 atoms): 139 to 171 s each on 16 vCPUs (Intel Xeon).", "r²SCAN+rVV10 single point of a clean slab, with the search for lower states, in the DFT code (64 atoms): 343 s on 16 vCPUs (AMD EPYC).", "r²SCAN+rVV10 states of a free atom in the DFT code (1 atoms): 31 s on 8 vCPUs (AMD EPYC).", "r²SCAN+rVV10 points that settle a minimum, and its search for lower states, in the DFT code, 2 runs (65 atoms): 395 to 783 s each on 16 vCPUs (Intel Xeon).", "r²SCAN+rVV10 points that settle a saddle, and its search for lower states, in the DFT code (65 atoms): 623 s on 16 vCPUs (Intel Xeon).", "RPBE relaxation of a bulk metal in the DFT code (2 atoms): 8 s on 8 vCPUs (AMD EPYC).", "RPBE relaxation of a clean slab, 2 runs (64 atoms): 93 to 501 s each on 16 vCPUs (AMD EPYC).", "RPBE single point of a clean slab, with the search for lower states, in the DFT code (64 atoms): 395 s on 16 vCPUs (AMD EPYC).", "RPBE states of a free atom in the DFT code (1 atoms): 11 s on 8 vCPUs (AMD EPYC).", "RPBE points that settle a minimum, and its search for lower states, in the DFT code, 2 runs (65 atoms): 446 to 590 s each on 16 vCPUs (AMD EPYC, AMD EPYC 9755).", "RPBE points that settle a saddle, and its search for lower states, in the DFT code (65 atoms): 338 s on 16 vCPUs (Intel Xeon)."]}